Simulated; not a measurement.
{"formula": "Bi4Co6O19", "space_group": "R3", "property": "orbital make-up of the electronic states", "method": {"name": "r²SCAN+U (U = 2.3 eV on Co), with Löwdin's projections of the states", "program": "our DFT code", "known_error": "In our tests on eleven compounds of Cr to Ni, VASP's U, which acts on other orbitals than our DFT code's, gave the d states 1 to 9 points more of the valence edge, in one made the lowest empty state another band's, and moved the d states' centre up by up to 0.4 eV and the anion's p down by up to 0.6 in the five where those were compared, while another choice of orbitals often changes a share by 10 to 60% of itself."}, "notes": ["Our DFT code projects the states on free atoms' orbitals, made orthogonal by Löwdin's method, and our own script averages over energy, so counts and shares are approximate.", "A shell's centre is the mean energy of the middle 80% of its filled states, over all its element's atoms, and its marks are the means around their 10% and 90% points. Its count includes its share of the bonds, so a formally empty shell has one too.", "What a shell has below the lowest energy that is counted, as in the 2s bands of N, O and F, is left out, so its count can be short.", "Energies are from the Fermi level, and states are counted down to −12 eV, or −17 for Bi 6s. A shell may have gaps between its marks, so its centre is a mean and needn't be a level. Weight in a distant band can pull a mark far out, and the centre too.", "The U lowers the filled states of the shell that it acts on and raises the empty ones, so these figures depend on its size.", "Densities of states are of both spins, and are converged to about 5%, except beside narrow peaks and in dips. Those at the Fermi level are averaged over about 0.1 eV, so beside a steep edge they take in its tail.", "The rest of the states lies in shells that aren't named, such as most elements' outer s, or in no orbital, as between the atoms. Most metals' empty p shells aren't projected on, so their neighbours' counts and shares take in part of that weight.", "These states are calculated without spin–orbit coupling, which would split Bi 6p.", "The remaining notes are on the crystal's structure and ground state.", "r²SCAN+U can choose the wrong magnetic order, or give one to a crystal that really has none.", "With a U, an order of the d orbitals can distort a crystal far more than it really does."], "caution": "The crystal's structure or ground state is in some doubt; see the notes after the results.", "values": {"filled_shells": {"Bi 6s": {"electrons_per_atom": 1.8, "centre_eV": -8.53, "lower_mark_eV": -10.1, "upper_mark_eV": -1.7}, "Bi 6p": {"electrons_per_atom": 1.2, "centre_eV": -3.79, "lower_mark_eV": -6.3, "upper_mark_eV": -1.4}, "Co 3d": {"electrons_per_atom": 6.9, "centre_eV": -3.68, "lower_mark_eV": -6.2, "upper_mark_eV": -1.1}, "O 2p": {"electrons_per_atom": 4.9, "centre_eV": -3.12, "lower_mark_eV": -6.1, "upper_mark_eV": -0.8}}, "states_at_the_fermi_level_per_eV_per_atom": 0.21, "mean_states_per_eV_per_atom_in_ranges_from_the_fermi_level": {"−1.5 to 0 eV": 0.71, "−0.3 to 0 eV": 0.4, "0 to 0.3 eV": 0.23, "0 to 1.5 eV": 0.18}, "shares_at_the_fermi_level_percent": {"O 2p": 70, "Co 3d": 19, "Bi 6s": 9, "Bi 6p": 1, "the rest": 2}, "states_at_the_fermi_level_per_eV_per_atom_of_its_element": {"Bi 6s": 0.13, "Bi 6p": 0.016, "Co 3d": 0.19, "O 2p": 0.22}}, "structure": {"cell": {"a": 12.048, "c": 7.47}, "sites": [["Bi", "3a", 0, 0, 0], ["Bi", "9b", 0.1082, 0.5555, 0.2384], ["Co", "9b", 0.0532, 0.604, 0.796], ["Co", "9b", 0.113, 0.3833, 0.9151], ["O", "3a", 0, 0, 0.6834], ["O", "9b", 0.0295, 0.355, 0.4009], ["O", "9b", 0.043, 0.7019, 0.3501], ["O", "9b", 0.0702, 0.186, 0.2564], ["O", "9b", 0.0984, 0.5473, 0.5883], ["O", "9b", 0.1984, 0.7582, 0.7445], ["O", "9b", 0.213, 0.7825, 0.119]], "relaxed_in": "r²SCAN+U (U = 2.3 eV on Co)", "starting_structure": "a calculated one from the Alexandria database"}, "ground_state": {"method": "r²SCAN+U", "program": "our DFT code", "energy_above_hull_meV_per_atom": 135, "magnetic_order": "ferromagnetic", "kind_of_order_is_decided_in_this_method": false}, "notes_on_the_results": {"notes": ["Within 1.5 eV of the Fermi level the density of states, per eV and atom and averaged over about 0.1 eV, is highest (1.04) at −1.20 eV. Unaveraged, it is under 0.002, as in a gap or a very light band, from about +0.28 to +0.98 eV.", "The remaining notes are on the crystal's structure and ground state.", "The crystal's relaxation began in space group I23 with 29 atoms in the primitive cell, and didn't keep that symmetry.", "The magnetic order is undecided, since the lowest states are too close to rank with confidence.", "The electrons with a U may settle in several states, and this is the lowest that a search found in this cell.", "The ground state's Fermi level lies about 0.3 eV below a gap of about 0.7 eV, with 2 holes between them for every 29 atoms.", "The crystal comes out as a metal with its U, which suits insulators: a U favours moments, and an order of charges or orbitals that would open a gap can be missed."]}, "run_times": {"this_property": ["Our DFT code, r²SCAN+U single point with density of states (29 atoms, 6×6×6 k-mesh, 11×11×11 k-mesh for the density of states, spin-polarised): 10 min on 16 vCPUs (AMD EPYC)."]}}